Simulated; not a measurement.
{"formula": "LaMg2VN4", "space_group": "Pmn2_1", "property": "effective masses", "method": {"name": "r²SCAN without spin–orbit coupling or phonons, as the bare bands' conductivity masses, averaged over each edge's carriers at 300 K", "program": "The DFT code and BoltzTraP2 26.3.1", "known_error": "In our tests against HSE06 with spin–orbit coupling, r²SCAN's mean masses were 8% off for the electrons of 12 semiconductors and 13% off for the holes of nine, which were mostly too light."}, "notes": ["A carrier's mass is the harmonic mean over directions.", "The distance to the next band is the least at one k-point, among the states within 0.1 eV of the edge.", "Coordinates of k are in the reciprocal axes of the conventional cell.", "The remaining notes are on the crystal's structure and ground state.", "The gap in r²SCAN is typically 20 to 30% too narrow, by our tests."], "values": {"electron_mass_mₑ": 2.7, "electron_masses_by_direction_mₑ": {"along c": 2.0, "along b": 3.1, "along a": 3.3}, "electron_density_of_states_mass_mₑ": 6.0, "effective_density_of_conduction_states_at_300_K_per_cm3": 3.7e+20, "conduction_bottom_at": "near k = (0.4, 0.5, 0.01)", "distance_to_the_next_conduction_band_eV": 0.0, "hole_mass_mₑ": 1.9, "hole_masses_by_direction_mₑ": {"along a": 0.92, "along b": 3.4, "along c": 6.5}, "hole_density_of_states_mass_mₑ": 3.0, "effective_density_of_valence_states_at_300_K_per_cm3": 1.3e+20, "valence_top_at": "zone-boundary point k = (0, 0.5, 0)", "distance_to_the_next_valence_band_eV": 0.0}, "structure": {"cell": {"a": 7.1, "b": 5.826, "c": 5.427}, "sites": [["La", "2a", 0, 0.1499, 0], ["Mg", "4b", 0.2454, 0.3397, 0.485], ["V", "2a", 0, 0.8051, 0.4786], ["N", "2a", 0, 0.1201, 0.5212], ["N", "2a", 0, 0.7665, 0.1488], ["N", "4b", 0.2074, 0.6729, 0.6067]], "relaxed_in": "r²SCAN", "starting_structure": "a calculated one from the Alexandria database"}, "ground_state": {"method": "r²SCAN", "program": "dft", "energy_above_hull_meV_per_atom": 0, "magnetic_order": "none"}, "run_times": {"this_property": ["r²SCAN single point with band energies, 2 runs (16 atoms, 48 k-points): 10 s (bands at 1 k-point) and 22 s (bands at 54 k-points) on 4 vCPUs (AMD EPYC).", "r²SCAN single point with band energies, 4 runs (16 atoms, 48 k-points): from 20 s (bands at 255 k-points) to 24 s (bands at 275 k-points) on 16 vCPUs (AMD EPYC), summing to 85 s.", "BoltzTraP2, band interpolation and Boltzmann transport (16 atoms, 8 bands, 544 irreducible k-points): 6 s on 4 vCPUs (Intel Xeon).", "Together these used 25 vCPU-minutes."]}}